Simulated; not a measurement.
{"formula": "RbCe2Cl6", "space_group": "C2/c", "property": "orbital make-up of the electronic states", "method": {"name": "r²SCAN+U (U = 1 eV on Ce), with Löwdin's projections of the states", "program": "dft", "known_error": "We haven't tested it with a U on an f shell, and without a U another choice of orbitals often changes a share by 10 to 60% of itself, and typically moves a centre by 0.1 eV, or by 0.3 for an early metal's d and 0.7 for a metal's p."}, "notes": ["The DFT code projects the states on free atoms' orbitals, made orthogonal by Löwdin's method, and our own script averages over energy, so counts and shares are approximate.", "A shell's centre is the mean energy of the middle 80% of its filled states, over all its element's atoms, and its marks are the means around their 10% and 90% points. Its count includes its share of the bonds, so a formally empty shell has one too.", "Energies are from the valence-band top, and states are counted down to −12 eV, or −17 for Rb 4p, Ce 5d and Cl 3p. A shell may have gaps between its marks, so its centre is a mean and needn't be a level. Weight in a distant band can pull a mark far out, and the centre too.", "The U lowers the filled states of the shell that it acts on and raises the empty ones, so these figures depend on its size.", "The shares of the highest filled and the lowest empty state are means over any states that are degenerate with them. Those within 0.3 eV can differ, since a flatter band nearby can outweigh that state.", "The rest of the states lies in shells that aren't named, such as most elements' outer s, or in no orbital, as between the atoms. Most metals' empty p shells aren't projected on, so their neighbours' counts and shares take in part of that weight.", "The d shell of Ce is wide enough to take in part of the neighbours' states, so its weight in the filled states can be too high.", "These states are calculated without spin–orbit coupling, which would split Ce 4f and Rb 4p.", "The remaining notes are on the crystal's structure and ground state.", "In our tests on UO₂, CeO₂ and CeF₃, the gap in r²SCAN+U was about 1 to 3 eV too narrow (against the measured gaps in Chen and Kaltsoyannis, J. Phys. Chem. C 126, 11426, 2022; Lukens et al., Chemical Science, 2023; and Itoh et al., Journal of Luminescence, 2009).", "r²SCAN+U can choose the wrong magnetic order, or give one to a crystal that really has none."], "caution": "The crystal's structure or ground state is in some doubt; see the notes after the results.", "values": {"filled_shells": {"Rb 4p": {"electrons_per_atom": 6.0, "centre_eV": -13.19, "lower_mark_eV": -13.2, "upper_mark_eV": -13.1}, "Ce 5d": {"electrons_per_atom": 1.1, "centre_eV": -5.82, "lower_mark_eV": -6.8, "upper_mark_eV": -2.0}, "Ce 4f": {"electrons_per_atom": 1.4, "centre_eV": -0.84, "lower_mark_eV": -2.3, "upper_mark_eV": 0.0}, "Cl 3p": {"electrons_per_atom": 5.5, "centre_eV": -5.62, "lower_mark_eV": -6.6, "upper_mark_eV": -4.8}}, "shares_within_0.3_eV_of_the_valence_band_top_percent": {"Ce 4f": 71, "Ce 5d": 24, "Cl 3p": 3, "the rest": 2}, "shares_within_0.3_eV_of_the_conduction_band_bottom_percent": {"Ce 4f": 88, "Ce 5d": 9, "Cl 3p": 2, "the rest": 1}, "shares_of_the_highest_filled_state_percent": {"Ce 4f": 85, "Ce 5d": 13, "Cl 3p": 1, "the rest": 1}, "shares_of_the_lowest_empty_state_percent": {"Ce 4f": 95, "Ce 5d": 3, "Cl 3p": 1, "the rest": 1}, "other_spins_edge_below_the_valence_band_top_eV": 4.33, "other_spins_edge_above_the_conduction_band_bottom_eV": 0.35, "top_and_bottom_have_opposite_spins": false}, "structure": {"cell": {"a": 17.839, "b": 8.968, "c": 8, "beta": 103.08}, "sites": [["Rb", "4e", 0, 0.1773, 0.25], ["Ce", "8f", 0.2418, 0.0044, 0.871], ["Cl", "8f", 0.1216, 0.0009, 0.0603], ["Cl", "8f", 0.1754, 0.3143, 0.3397], ["Cl", "8f", 0.1764, 0.3174, 0.8353]], "relaxed_in": "r²SCAN+U (U = 1 eV on Ce)", "starting_structure": "a guess, made by putting other elements into another crystal's structure, and relaxing or resizing it with learned potentials"}, "ground_state": {"method": "r²SCAN+U", "program": "dft", "energy_above_hull_meV_per_atom": 0, "magnetic_order": "ferromagnetic", "kind_of_order_is_decided_in_this_method": false}, "notes_on_the_results": {"notes": ["The highest energy at which Rb 4p holds most of the states is −13.10 eV, and the next band begins 6.05 eV above that.", "The remaining notes are on the crystal's structure and ground state.", "The lowest calculated mixture of competing phases rests on the fitted energy of Ce, with which that metal's compounds are usually off by 0.1 eV for each of its atoms, and seldom by over 0.3. Alloys and other metal-rich compounds of Ce are left out in r²SCAN+U, and one of them might lower the mixture.", "The magnetic order is undecided, since an order that lay near or below parallel spins in rougher runs has no final run on this structure.", "A distortion to a lower symmetry strains the crystal by up to 0.5% and shifts atoms by up to 0.06 Å, which is averaged out in the structure that is given.", "The electrons with a U may settle in several states, and this is the lowest that a search found in this cell."]}, "run_times": {"this_property": ["r²SCAN+U single point with density of states (36 atoms, 36 k-points, 180-point k-mesh for the density of states, spin-polarised): 28 min on 16 vCPUs (Intel Xeon)."]}}